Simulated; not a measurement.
{"formula": "RbGdMgSe3", "space_group": "Cmcm", "property": "orbital make-up of the electronic states", "method": {"name": "r²SCAN+rVV10, with Löwdin's projections of the states", "program": "our DFT code", "known_error": "In our tests on 61 crystals, our DFT code and VASP agreed within 0.05 eV on a centre and 1 point on a share nine times in ten, but another choice of orbitals often changes a share by 10 to 60% of itself, and typically moves a centre by 0.1 eV, or by 0.3 for an early metal's d and 0.7 for a metal's p."}, "notes": ["Our DFT code projects the states on free atoms' orbitals, made orthogonal by Löwdin's method, and our own script averages over energy, so counts and shares are approximate.", "A shell's centre is the mean energy of the middle 80% of its filled states, over all its element's atoms, and its marks are the means around their 10% and 90% points. Its count includes its share of the bonds, so a formally empty shell has one too.", "r²SCAN puts Gd's filled 4f states about 3 eV too high, and its empty ones too low.", "Energies are from the valence-band top, and states are counted down to −12 eV, or −17 for Rb 4p, Gd 5d and Se 4p. A shell may have gaps between its marks, so its centre is a mean and needn't be a level. Weight in a distant band can pull a mark far out, and the centre too.", "The shares of the highest filled and the lowest empty state are means over any states that are degenerate with them. Those within 0.3 eV can differ, since a flatter band nearby can outweigh that state.", "The rest of the states lies in shells that aren't named, such as most elements' outer s, or in no orbital, as between the atoms. Most metals' empty p shells aren't projected on, so their neighbours' counts and shares take in part of that weight.", "The d shell of Gd is wide enough to take in part of the neighbours' states, so its weight in the filled states can be too high.", "These states are calculated without spin–orbit coupling, which would split Gd 4f, Rb 4p and Se 4p.", "The remaining notes are on the crystal's structure and ground state.", "The gap in r²SCAN+rVV10 is typically 20 to 30% too narrow, by our tests.", "r²SCAN+rVV10 can choose the wrong magnetic order, or give one to a crystal that really has none."], "structure": {"cell": {"a": 4.254, "b": 15.002, "c": 11.187}, "sites": [["Rb", "4c", 0, 0.2583, 0.25], ["Gd", "4a", 0, 0, 0], ["Mg", "4c", 0, 0.5388, 0.25], ["Se", "4c", 0, 0.9401, 0.25], ["Se", "8f", 0, 0.375, 0.5567]], "relaxed_in": "r²SCAN+rVV10", "starting_structure": "a calculated one from the Alexandria database"}, "values": {"filled_shells": {"Rb 4p": {"electrons_per_atom": 6.0, "centre_eV": -10.23, "lower_mark_eV": -10.4, "upper_mark_eV": -10.2}, "Gd 5d": {"electrons_per_atom": 1.8, "centre_eV": null, "lower_mark_eV": null, "upper_mark_eV": -1.0}, "Gd 4f": {"electrons_per_atom": 7.1, "centre_eV": -4.27, "lower_mark_eV": -4.3, "upper_mark_eV": -4.2}, "Se 4p": {"electrons_per_atom": 5.0, "centre_eV": -1.47, "lower_mark_eV": -2.9, "upper_mark_eV": -0.4}}, "shares_within_0.3_eV_of_the_valence_band_top_percent": {"Se 4p": 94, "Gd 4f": 2, "Gd 5d": 1, "the rest": 3}, "shares_within_0.3_eV_of_the_conduction_band_bottom_percent": {"Gd 4f": 93, "Gd 5d": 4, "Se 4p": 1, "the rest": 2}, "shares_of_the_highest_filled_state_percent": {"Se 4p": 94, "Gd 4f": 4, "the rest": 2}, "shares_of_the_lowest_empty_state_percent": {"Gd 4f": 81, "Gd 5d": 12, "Se 4p": 1, "the rest": 5}}, "ground_state": {"method": "r²SCAN+rVV10", "program": "our DFT code", "energy_above_hull_meV_per_atom": 40, "magnetic_order": "antiferromagnetic"}, "notes_on_the_results": {"notes": ["Part of Gd 5d lies far down, among the s bands, which pull its lower mark down to −10.8 eV, and can pull its centre too, which comes out at −2.69 eV, so neither is given as a value.", "The highest energy at which Rb 4p holds most of the states is −10.07 eV, and the next band begins 5.75 eV above that."]}, "run_times": {"this_property": ["Our DFT code, r²SCAN+rVV10 single point with density of states (24 atoms, 36 k-points, 280-point k-mesh for the density of states, spin-polarised): 3.7 min on 16 vCPUs (Intel Xeon)."]}}